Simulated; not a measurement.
{"material": "amorphous Zn₆₃Al₂₂W₁₀Mg₅ oxide", "family": "amorphous oxide semiconductors", "design": {"base": "Zn", "second": "W", "second_percent": 10, "third": "Al", "third_percent": 22, "fourth": "Mg", "fourth_percent": 5}, "nominal_atomic_percent": {"Al": 9.52, "Mg": 2.16, "O": 56.71, "W": 4.33, "Zn": 27.27}, "method": "One cell of this glass, which learned potentials quenched from the melt and DFT then relaxed. One cell's values scatter about the glass's. Springs kept the hot anions from pairing. So fast a quench leaves more disorder than a real glass has, and the composition may really crystallise or unmix. VASP then calculated the cells in r²SCAN+rVV10 at one k-point, without spin. A learned potential proposes how the ions follow a strain or a field, and directions in which it slides are pinned. That can leave one cell's modulus a fifth too high. The moduli are Voigt's averages, an upper bound. Neighbours are counted within 1.32 times the cation's usual distance to its three nearest anions, and their means are over the cations. The mean bond length averages each kind of bond's median. The formation energy is from the elements' crystals and molecules, with no correction. The electrons' responses are plain r²SCAN's. The spectrum is of independent electrons on a finer mesh, with the empty bands raised by HSE06's shift. Tauc's line is fitted where α is 30,000 to 200,000 per cm, and no gap is given where it ends well below the cells' lowest transitions. The index is at 633 nm, from ε∞ in a finite field, with that spectrum's dispersion.", "check_against_measurements": {"summary": "Against measurements on dense films and bulk glasses of oxides and oxynitrides, this method's mean error, and its root-mean-square error in a change, were: density 1% low and 5% (45 cases); Young's modulus 18% low and 21% (29 cases); index 1% high and 3% (34 cases); dielectric constant κ 3% low and 37% (76 cases); Tauc gap 13% low and 23% (31 cases, and 1 with no value). Over amorphous materials of all sorts, they were 1% high and 2% for 50 bond lengths, and 1% high and 13% for 53 coordination numbers. No formation energy or thermal conductivity was compared.", "properties": {"density": {"bar": "met", "least_change_taken_as_resolved": "12%"}, "Young's modulus": {"bar": "missed, with an error in a change of 21% (23% among films), against a bar of 11% and 64% for predicting no change", "least_change_taken_as_resolved": "26%"}, "refractive index": {"bar": "missed, with an error in a change of 4.1% among films, against a bar of 3.5% and 19% for predicting no change", "least_change_taken_as_resolved": "7%"}, "dielectric constant κ": {"bar": "missed, with an error in a change of 37% (45% among films), against a bar of 15% and 90% for predicting no change", "least_change_taken_as_resolved": "57%"}, "mean bond length": {"bar": "missed, with an error in a change of 2.7% among films, against a bar of 2% and 22% for predicting no change", "least_change_taken_as_resolved": "4%"}, "mean coordination number": {"bar": "missed, with an error in a change of 13% (15% among films), against a bar of 10% and 69% for predicting no change", "least_change_taken_as_resolved": "17%"}}}, "atoms_in_the_cell": {"Al": 8, "Mg": 2, "O": 56, "W": 5, "Zn": 27}, "density_g_per_cm3": 4.799, "youngs_modulus_gpa": 59.688, "mean_coordination": 4.19, "mean_bond_length_angstrom": 1.915, "formation_energy_ev_per_atom": -2.074, "bulk_modulus_gpa": 64.992, "shear_modulus_gpa": 22.157, "failures": [], "structure_from_the_learned_potential": {"cubic_cell_side_angstrom": 11.032, "positions_angstrom": {"Al": [[8.307, 10.798, 7.241], [2.569, 4.289, 7.012], [5.011, 1.692, 10.873], [4.973, 2.961, 5.394], [3.581, 6.401, 2.817], [2.486, 2.928, 10.084], [5.442, 10.99, 5.855], [7.6, 3.408, 0.582]], "Mg": [[4.703, 5.017, 0.34], [8.348, 7.412, 3.744]], "O": [[9.454, 6.829, 8.289], [2.024, 6.161, 3.696], [2.189, 2.756, 3.047], [4.142, 3.21, 10.713], [5.069, 7.056, 0.906], [1.713, 9.657, 5.397], [3.785, 5.926, 9.848], [5.573, 2.421, 3.798], [2.227, 0.09, 7.872], [8.513, 2.976, 1.983], [6.456, 9.905, 0.176], [3.521, 5.769, 7.215], [2.682, 3.117, 8.318], [2.376, 6.412, 1.221], [4.77, 1.485, 6.323], [4.896, 9.793, 7.033], [7.227, 0.069, 5.873], [5.721, 6.916, 7.374], [9.987, 10.438, 6.984], [2.941, 9.833, 0.162], [10.796, 1.854, 8.739], [4.266, 4.802, 2.281], [8.809, 3.394, 10.23], [10.825, 6.209, 0.868], [0.97, 4.632, 6.295], [8.13, 1.183, 8.322], [6.578, 4.741, 0.873], [7.359, 0.291, 2.808], [0.889, 5.808, 8.698], [6.742, 1.908, 0.096], [9.312, 0.561, 10.885], [3.372, 3.72, 5.505], [0.915, 8.36, 2.2], [4.977, 6.466, 4.06], [10.189, 6.884, 3.543], [1.332, 3.931, 10.899], [7.45, 9.492, 8.125], [2.028, 1.348, 10.671], [2.864, 8.193, 8.293], [4.395, 1.184, 1.471], [7.111, 8.472, 4.87], [7.179, 8.146, 2.21], [4.697, 0.683, 9.444], [8.87, 2.999, 4.747], [3.717, 8.277, 2.788], [9.49, 4.719, 6.725], [9.727, 9.478, 4.112], [5.3, 8.182, 9.59], [0.641, 1.775, 5.72], [0.168, 4.528, 2.965], [7.743, 7.326, 10.634], [7.826, 5.489, 3.812], [6.051, 4.164, 6.036], [4.807, 10.346, 4.315], [0.091, 7.331, 6.276], [1.681, 10.968, 2.892]], "W": [[0.52, 6.567, 2.463], [10.732, 5.994, 7.355], [4.192, 7.042, 8.544], [9.265, 1.782, 9.585], [6.468, 8.104, 0.552]], "Zn": [[1.473, 1.327, 4.163], [4.058, 2.923, 2.484], [5.007, 5.776, 5.838], [7.664, 2.123, 3.53], [7.845, 4.466, 5.584], [5.473, 8.372, 3.769], [2.743, 8.259, 0.988], [10.862, 9.194, 5.73], [2.829, 9.55, 3.88], [2.556, 0.396, 1.232], [2.883, 9.565, 6.875], [5.403, 0.51, 2.941], [1.115, 3.502, 1.632], [6.436, 8.514, 6.632], [7.986, 10.209, 4.268], [2.465, 10.738, 9.679], [0.483, 0.623, 7.232], [3.679, 1.473, 7.898], [9.294, 4.3, 3.157], [1.271, 5.81, 10.613], [1.805, 4.32, 4.356], [5.59, 10.07, 9.055], [0.122, 9.872, 3.023], [7.625, 0.33, 0.899], [8.174, 7.965, 8.922], [10.47, 3.205, 5.822], [6.216, 5.205, 2.789]]}}, "structure_relaxed_by_dft": {"cubic_cell_side_angstrom": 10.999, "positions_angstrom": {"Al": [[8.268, 10.778, 7.226], [2.556, 4.292, 6.993], [5.008, 1.69, 10.825], [4.958, 2.946, 5.375], [3.574, 6.382, 2.809], [2.465, 2.915, 10.051], [5.413, 10.942, 5.831], [7.595, 3.411, 0.572]], "Mg": [[4.683, 4.998, 0.346], [8.289, 7.377, 3.727]], "O": [[9.423, 6.834, 8.241], [2.017, 6.16, 3.692], [2.184, 2.742, 3.05], [4.121, 3.2, 10.679], [5.023, 7.017, 0.905], [1.699, 9.646, 5.364], [3.765, 5.904, 9.828], [5.562, 2.418, 3.779], [2.223, 0.077, 7.836], [8.515, 2.964, 1.965], [6.418, 9.887, 0.179], [3.508, 5.774, 7.192], [2.67, 3.12, 8.293], [2.359, 6.369, 1.229], [4.727, 1.466, 6.281], [4.879, 9.738, 7.002], [7.19, 0.073, 5.857], [5.735, 6.866, 7.392], [9.945, 10.403, 6.976], [2.968, 9.795, 0.156], [10.763, 1.884, 8.689], [4.248, 4.78, 2.284], [8.777, 3.425, 10.177], [10.784, 6.206, 0.869], [0.964, 4.632, 6.274], [8.082, 1.205, 8.283], [6.557, 4.729, 0.879], [7.343, 0.29, 2.791], [0.902, 5.796, 8.67], [6.74, 1.912, 0.079], [9.298, 0.565, 10.835], [3.37, 3.724, 5.494], [0.934, 8.347, 2.205], [4.972, 6.447, 4.054], [10.13, 6.888, 3.523], [1.305, 3.903, 10.873], [7.421, 9.477, 8.121], [2.019, 1.326, 10.611], [2.855, 8.184, 8.292], [4.393, 1.181, 1.451], [7.11, 8.439, 4.878], [7.107, 8.126, 2.222], [4.691, 0.687, 9.398], [8.844, 2.967, 4.739], [3.718, 8.248, 2.769], [9.46, 4.71, 6.705], [9.696, 9.474, 4.088], [5.298, 8.152, 9.593], [0.662, 1.777, 5.724], [0.171, 4.524, 2.971], [7.727, 7.289, 10.634], [7.798, 5.458, 3.816], [6.034, 4.133, 6.048], [4.794, 10.303, 4.288], [0.118, 7.317, 6.236], [1.691, 10.944, 2.875]], "W": [[0.516, 6.557, 2.471], [10.709, 5.985, 7.323], [4.183, 7.021, 8.527], [9.229, 1.801, 9.543], [6.42, 8.077, 0.539]], "Zn": [[1.487, 1.309, 4.171], [4.041, 2.903, 2.459], [4.997, 5.748, 5.823], [7.636, 2.123, 3.508], [7.824, 4.442, 5.594], [5.47, 8.35, 3.754], [2.755, 8.212, 0.962], [10.812, 9.167, 5.705], [2.819, 9.507, 3.85], [2.541, 0.397, 1.214], [2.868, 9.514, 6.841], [5.392, 0.497, 2.911], [1.101, 3.48, 1.642], [6.423, 8.463, 6.628], [7.959, 10.184, 4.258], [2.492, 10.676, 9.631], [0.48, 0.611, 7.224], [3.654, 1.476, 7.863], [9.267, 4.291, 3.158], [1.257, 5.785, 10.579], [1.791, 4.311, 4.352], [5.589, 10.043, 9.032], [0.126, 9.864, 3.009], [7.625, 0.324, 0.889], [8.129, 7.929, 8.908], [10.434, 3.186, 5.824], [6.189, 5.171, 2.792]]}}, "run_times": ["melt and quench on the learned potential PET-MAD-S 1.6, 6 runs (98 to 101 atoms): 1,616 to 3,474 s each on 16 vCPUs (AMD EPYC, Intel Xeon).", "r²SCAN+rVV10 relaxation in VASP, 6 runs (98 to 101 atoms): 653 to 10,644 s each on 16 vCPUs (AMD EPYC, Intel Xeon).", "r²SCAN response to a field in VASP, 4 runs (98 to 99 atoms): 1,248 to 2,710 s each on 16 vCPUs (AMD EPYC, Intel Xeon).", "r²SCAN+rVV10 force constants in VASP, 4 runs (98 to 99 atoms): 648 to 1,074 s each on 16 vCPUs (AMD EPYC, Intel Xeon).", "r²SCAN+rVV10 elastic constants in VASP, 6 runs (98 to 101 atoms): 1,417 to 3,220 s each on 16 vCPUs (AMD EPYC, Intel Xeon).", "HSE06 levels in VASP, 4 runs (98 to 99 atoms): 215 to 316 s each on 16 vCPUs (AMD EPYC).", "r²SCAN optical spectrum in VASP, 4 runs (98 to 99 atoms): 983 to 1,528 s each on 16 vCPUs (AMD EPYC, Intel Xeon)."]}